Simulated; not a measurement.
{"formula": "CsAs2Se3", "space_group": "Pnma", "property": "point defect", "of": {"defect": "N on Se's site", "site": ["Se", "8d", 0.1151, 0.5117, 0.3372]}, "method": {"name": "HSE06 supercell at one k-point, with the atoms held where r²SCAN+rVV10 left them after a search in PBEsol, and corrected for its size", "program": "VASP 6.6.1, with our DFT code for the band gap and the permittivities, and pydefect 0.10.1 for the correction"}, "notes": ["Charges from +1 to −1 were calculated, in a supercell of 96 atoms whose images lie 14.9 Å apart. There, at one mean-value k-point, away from Γ, VASP relaxed twelve defect structures with PBEsol, and then, with r²SCAN+rVV10, the best at each charge that the defect held. A relaxation stops, often at its first step in the second functional, once it is predicted to gain under 4 meV more in the first or 8 meV in the second, and that gain is counted. One that runs out of steps may have up to 50 meV left. The size correction (after Kumagai and Oba) uses a static permittivity of 10.2 to 16.5 by axis. Of three sites it is on the one that is lowest at a charge of −1, by 0.23 and 0.67 eV in PBEsol. Its other charges were started only there, and on another site its levels may differ. Of the four sites that Se has, only three were calculated.", "Only the nearest neighbours are listed, so longer bonds may be left out.", "The remaining notes are on the crystal's structure and ground state.", "The gap in r²SCAN+rVV10 is typically 20 to 30% too narrow, by our tests."], "caution": "Some of these results are doubtful; see the notes after them.", "structure": {"cell": {"a": 14.734, "b": 7.474, "c": 13.357}, "sites": [["Cs", "4c", 0.0808, 0.25, 0.0964], ["Cs", "4c", 0.4061, 0.25, 0.0886], ["As", "4c", 0.2896, 0.25, 0.434], ["As", "4c", 0.4852, 0.25, 0.7785], ["As", "8d", 0.2439, 0.5812, 0.2275], ["Se", "4c", 0.0945, 0.25, 0.5936], ["Se", "4c", 0.3918, 0.25, 0.57], ["Se", "8d", 0.1151, 0.5117, 0.3372], ["Se", "8d", 0.1396, 0.0085, 0.8545]], "relaxed_in": "r²SCAN+rVV10", "starting_structure": "a calculated one from the Materials Project"}, "values": {"host_band_gap_eV": 2.08, "stable_charges": null, "transition_levels": [{"charges": "+1/-1", "above_valence_band_eV": null, "below_conduction_band_eV": null}]}, "ground_state": {"method": "r²SCAN+rVV10", "program": "our DFT code", "energy_above_hull_meV_per_atom": 0, "magnetic_order": "none"}, "notes_on_the_results": {"notes": ["VASP then ran HSE06 on two of the defect's structures and on the perfect cell, with the atoms held. Those are the states that were stable in r²SCAN or might become so, and the hybrid hasn't tested any other charge. The valence-band top is the perfect cell's highest level, moved by r²SCAN's step from its k-point to the true top, and the gap of 2.1 eV is HSE06's by our DFT code.", "As the Fermi level rises through the gap, the defect's charge seems to go from +1 to −1. (+1/−1) isn't settled: at a charge of 0, the search for a trapped hole found only one that has at most a quarter of its orbital on any one atom, and whose depth this method can't give. Such a carrier can still be a small polaron that one atom shares with its neighbours. By r²SCAN or r²SCAN+rVV10, with the self-interaction taken out, most that we examined had over two thirds of their orbital on seven atoms. Whatever that state's energy, the charges +1 and −1 cross 0.62 eV above the valence-band top and 1.46 eV below the conduction-band bottom, so the acceptor level is at least that deep. The charge of +1 may not be stable at all, since the state at a charge of 0 may lie lower.", "Counting from the valence-band top, the study from r²SCAN+rVV10's energies, in the same gap, has (+1/−1) unsettled at 0.46 eV. Not all of that study's levels are settled.", "At a charge of −1, it has 2 As at 1.79 to 1.82 Å, where Se had 2 As at 2.45 Å, and lies 0.6 Å off the site. At a charge of +1, it has 2 As at 1.92 to 1.95 Å and 1 Se at 1.96 Å, where Se had 2 As at 2.45 Å, and lies 1.4 Å off the site."], "on_the_method": {"known_error": "Only two deep acceptors' levels were checked, which were 0.06 and 0.13 eV deeper than measured."}}, "run_times": {"this_property": ["Our DFT code, r²SCAN single point, 2 runs (48 atoms): 22 s (12 k-points) and 33 s (45 k-points) on 16 vCPUs (AMD EPYC).", "Our DFT code, r²SCAN single point with band energies, 3 runs (48 atoms): from 36 s (16 k-points, bands at 4 k-points) to 1.9 min (12 k-points, bands at 57 k-points) on 16 vCPUs (AMD EPYC), summing to 4.0 min.", "Our DFT code, HSE06 single point with band energies (48 atoms, 4 k-points, bands at 3 k-points): 1.9 h on 32 vCPUs (AMD EPYC).", "Our DFT code, r²SCAN DFPT Γ-point phonons, permittivity and Born charges with their ground state (48 atoms, 12 k-points, further k-points of its own for the field's response): 8.6 min on 16 vCPUs (AMD EPYC).", "pydefect, finite-size charge corrections, 40 runs: 2 to 5 s each on 4 vCPUs, summing to 2.2 min.", "Its runs, timed or not, include those on the perfect crystal, and the semilocal search for the defect's structures."]}}